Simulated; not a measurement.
{"formula": "Ca2CePaP4", "space_group": "P2/m", "property": "electric field gradients and quadrupole couplings", "method": {"name": "r²SCAN", "program": "dft", "known_error": "In our tests on 74 crystals, none a known magnet or with a U, 83 quadrupole couplings lay typically 10% from the measured ones, but small ones can be far off, and in four salts with nearly degenerate d orbitals Fe's Mössbauer splittings were mostly 1.6 to 3 times too large."}, "notes": ["The gradients are for atoms at rest. Vzz is the tensor's principal value of largest size. A coupling is the size of eQVzz/h, for the isotope's tabulated quadrupole moment Q (Stone, IAEA, INDC(NDS)-0833, 2021). A site's number counts its element's sites in the structure's order.", "Spin–orbit coupling is left out, which can move the gradients at and beside Ce and Pa. In our tests it moved some heavy elements' by next to nothing, and Bi's in Bi₂Se₃ by over half.", "The gradients are those of the magnetic state, whose order, uneven filling of the orbitals or slight distortion can give a site a gradient or an asymmetry that the structure's symmetry forbids. Where it makes a site's atoms differ, the largest is given. An NQR line leaves out the hyperfine field of that order, which would split it.", "The remaining notes are on the crystal's structure and ground state.", "Few compounds of Pa have been made, so a missing competing phase is likelier than usual.", "r²SCAN leaves the 4f electron of trivalent Ce at the Fermi level, which can make an insulator a metal. A partly filled 4f shell has several states in r²SCAN, and a calculation can end in one that is up to 0.1 eV per atom above the lowest.", "DFT can miss strong correlation in the 5f bands of protactinium, so the real states at the Fermi level may be quite different.", "r²SCAN can give a metal moments that are too large, or that the real one lacks, and can choose the wrong order."], "caution": "Some of these results are doubtful; see the notes after them.", "structure": {"cell": {"a": 7.073, "b": 4.137, "c": 7.161, "beta": 109.58}, "sites": [["Ca", "1a", 0, 0, 0], ["Ca", "1f", 0, 0.5, 0.5], ["Ce", "1e", 0.5, 0.5, 0], ["Pa", "1g", 0.5, 0, 0.5], ["P", "2m", 0.2659, 0, 0.7404], ["P", "2n", 0.2693, 0.5, 0.268]], "relaxed_in": "r²SCAN", "starting_structure": "a calculated one from the Alexandria database"}, "values": {"sites": {"Ca1": {"Vzz_1e21_V_per_m2": -0.5, "asymmetry": 0.82, "Vzz_axis": "at 47° to its shortest bond (to P)", "isotope": "43Ca", "quadrupole_coupling_size_MHz": 0.488, "highest_NQR_line_MHz": 0.097}, "Ca2": {"Vzz_1e21_V_per_m2": -0.7, "asymmetry": 0.76, "Vzz_axis": "at 47° to its shortest bond (to P)", "isotope": "43Ca", "quadrupole_coupling_size_MHz": 0.689, "highest_NQR_line_MHz": 0.139}, "Ce": {"Vzz_1e21_V_per_m2": null}, "Pa": {"Vzz_1e21_V_per_m2": null}, "P1": {"Vzz_1e21_V_per_m2": 0.67, "asymmetry": 0.22}, "P2": {"Vzz_1e21_V_per_m2": 0.71, "asymmetry": 0.19}}}, "ground_state": {"method": "r²SCAN", "program": "dft", "energy_above_hull_meV_per_atom": 22, "magnetic_order": "ferromagnetic", "kind_of_order_is_decided_in_this_method": false}, "notes_on_the_results": {"notes": ["In 10²¹ V/m², Vzz comes out as +4.64 (asymmetry 0.20) at Ce and +13.1 (asymmetry 0.43) at Pa. That isn't given as a value, since the f shell may be partly filled, and this calculation can't be relied on for which of its orbitals are filled.", "At P1 and P2, a coarser mesh of k-points may change the gradient by up to a quarter, or by 0.04 × 10²¹ V/m² where it is small.", "Where the asymmetry is near 1, Vzz's sign and axis say little.", "The remaining notes are on the crystal's structure and ground state.", "The magnetic order is undecided, since the lowest states are too close to rank with confidence."]}, "run_times": {"this_property": ["r²SCAN single point with electric field gradients, 2 runs (8 atoms, spin-polarised): 2.5 min (960 k-points) and 5.0 min (1,920 k-points) on 16 vCPUs (Intel Xeon)."]}}